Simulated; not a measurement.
{"step": "Ti(CH3)Cl3* → Ti(CH3)Cl2* + Cl*", "covered_by": "CH3*, 12 in the cell, or 8.8 a nm²", "face": "γ-TiAl(110)", "about": "Part of a network of reactions for the thermal atomic layer deposition of TiAl on itself. The slab was cut from the crystal at rev-vdW-DF2's lattice (a = 2.808, c = 4.064 Å), and is 8.4 Å thick, with its lowest 57% of atoms held and Al outermost. Its indices are those of the usual four-atom cell, whose a is √2 times that one. In rev-vdW-DF2 it had the lowest surface energy, by only 1 to 3%, of 8 endings of 5 low-index faces that aren't polar, each in its smallest cell, at chemical potentials midway between those of the film's equilibria with its two neighbouring solids. In rev-vdW-DF2's tests of this slab with Cl, CO and an adatom, a finer k-mesh than the energies' moved an energy of adsorption by up to 0.02 eV (1.3%), a wider cell (where the site was the same) by 0.02 eV (1.4%), and more held layers by 0.09 eV (6.0%), where the percentages are of those energies' mean size. The film is taken to be this form of the crystal, though it may grow in another, or be amorphous. The clean slab has no moment in rev-vdW-DF2, but r²SCAN+rVV10 has a magnetic state that is 5 meV an atom lower, which isn't used.", "method": "Plane-wave PAW DFT in our DFT code. rev-vdW-DF2 made the structures and vibrations, from starts that learned potentials proposed, and r²SCAN+rVV10, optB88-vdW and RPBE are single points on those structures. optB88-vdW is close kin to rev-vdW-DF2, so their agreement shows little. RPBE has no dispersion, so it binds large fragments too weakly, to the slab and to each other. A star marks what is adsorbed. Energies are electronic, with no zero-point energy unless they say so. PET-MAD ran with D3 dispersion. The slab is Al48Ti36, with its lowest 48 atoms held, in a cell of 1.37 nm² by 30 Å, with a dipole correction. Its k-mesh is 2×2 shifted for structures and 3×3 for energies, which are extrapolated from a Gaussian smearing of 0.2 eV. Each energy had a search for lower electronic states. rev-vdW-DF2's also tested for a magnet, and the other methods have spin only where it found one. In a bond or a structure the slab's atoms are marked (s) and the layer's (l), and z is from the slab's highest atom under the layer alone. Atoms count as bonded within 1.22 times the sum of their covalent radii plus 0.1 Å, and hollows of different stacking aren't told apart. Wavenumbers are with the slab held still, so by the reduced mass the stretch of a bond to one of its atoms is too low, by up to about half where that atom is much the lighter. The layer is held still too, so the stretch of a heavy atom's bond to one of its light atoms can be several times too low. The layer's copies are spectators, and whatever the equation names is added to them. Every structure has that same count, which stay whole on the slab but are arranged anew, and its energy is taken against the layer alone, as its own search arranged it, which needn't be the lowest way. What is added can squeeze the spectators into the rest of a small cell, which can cost more than on a wide face at this coverage. Only a metal atom that is added, bare or in a complex, may bond to spectators, and not if one of its ligands is their like. Any other bond to one counts as another species, and so as another step. Whether such a layer would form, or last at a process's temperature, isn't tested here. Each reactant and product is at its lowest found, in a cell of its own with the whole layer. But Ti(CH3)Cl3* was sought by landing the free molecule, so a lower form may lie behind a barrier. A path may pass through such a form, and the values still count from the given one.", "the_layer_alone_in_rev-vdW-DF2": {"copies_by_their_bonds": {"C to 1 Al": 10, "C to 1 Al and 2 Ti; H to 1 Ti (×2)": 2}, "it_rebuilds_the_face": "It moves atoms of the slab by up to about 1.5 Å."}, "search": "The learned potential PET-MAD began 18 scans and 40 guesses with the bonds half made, tried tops in 112 further arrangements of the spectators, and refined the lowest. Another search began from a low pose of Ti(CH3)Cl3* that DFT had relaxed.", "known_errors": ["Against 15 barriers of small molecules on Ru, Rh, Ir and NiAl, derived from measurements (three are those of functionals that match molecular beams, one of them RPBE), the mean absolute error was 0.41 eV (46% of the mean size) in rev-vdW-DF2, 0.50 (55%) in r²SCAN+rVV10, 0.35 (39%) in optB88-vdW and 0.16 (18%) in RPBE. On average rev-vdW-DF2 put the 7 from the gas 0.56 eV (77%) too low, the 5 splittings on the surface 0.29 eV (31%) too low and the 3 recombinations 0.28 eV (22%) too high. In rev-vdW-DF2, 29 differences between them of over 0.2 eV (0.87 on average) were 58% off, and 86% had the right sign. So rev-vdW-DF2 missed our pass mark (0.2 eV and 25%, with differences under 50% off and 85% right in sign). RPBE met it. Trends between faces are barely tested. No measured case had a halogen, a precursor or a large ligand, or was on Mo or a silicide.", "In all 26 whole reactions that were checked against tabulated enthalpies (of metal halides, carbonyls and RuO₄), all four methods put the way from the gaseous precursor to the film too far uphill, by a mean 1.6 to 1.9 eV a molecule (47% to 57% of the mean size). Their spread doesn't show this error, and how it's shared among the steps is unknown.", "That check is of clean faces. Among spectators only two values were checked, water's binding among O on Ru and CO's barrier to burning among O on Rh (with 0.44 of a layer, against the measured 0.5), and the mean absolute error was 0.18 eV (20% of the mean size) in rev-vdW-DF2, 0.33 (37%) in r²SCAN+rVV10, 0.18 (21%) in optB88-vdW and 0.27 (30%) in RPBE. These are too few for a pass.", "A lower arrangement may exist. A fragment that is no step's reactant has seldom had such a start.", "Of 161 random states and tops on covered faces, a search twice as long from another seed found one lower by over 0.1 eV for 29 (18%), by 1.12 eV at most, and only a higher one for 25. It found one for 1 of the 2 that had none.", "In 14 random cases with no spin in the narrower cells, VASP's r²SCAN+rVV10 gave the saddles' heights over their two ends within 0.008 eV of this program's on average (1.0% of their mean size), and 0.04 eV at worst."], "outcome": "Its barrier is unknown, which doesn't show that the step is slow. At the top that was found, a spectator had reacted or been pushed off, or an atom of the slab had left its site. That may mean that the layer leaves it no room or reacts with it, or only that the search failed.", "doubts": ["Some of these results are doubtful; see the notes after them."], "notes_on_the_results": {"doubts": ["Ti(CH3)Cl3*, with the layer, moves an atom of the slab by about 1.68 Å, so it doesn't simply lie on the face as that was cut."]}, "run_times": ["a search for a fragment's layers with the learned potential PET-MAD (172 atoms): 9,040 s on 16 vCPUs (AMD EPYC).", "anneals by molecular dynamics, and relaxations with a learned potential, and not DFT (132 atoms): 129 s on one shared H100.", "relaxations with a learned potential, and not DFT (132 atoms): 3 s on one shared H100.", "rev-vdW-DF2 relaxation of a slab in our DFT code, 4 runs (132 atoms): 113 to 417 s each on 16 vCPUs (AMD EPYC).", "rev-vdW-DF2 single point on a slab in our DFT code, with a search for lower electronic states, 3 runs (132 to 140 atoms): 98 to 1,167 s each on 16 vCPUs (AMD EPYC, Intel Xeon).", "a search for a fragment's poses with the learned potential PET-MAD (92 atoms): 930 s on 16 vCPUs (AMD EPYC).", "a search for a step's saddles with the learned potential PET-MAD, 3 runs (92 to 140 atoms): 827 to 2,215 s each on 16 vCPUs (AMD EPYC, Intel Xeon).", "a search for a fragment's poses among spectators with the learned potential PET-MAD (140 atoms): 3,014 s on 16 vCPUs (Intel Xeon).", "rev-vdW-DF2 search for a saddle and its ends in our DFT code, with the learned potential PET-MAD choosing the steps, 2 runs (140 atoms): 1,147 to 2,018 s each on 16 vCPUs (Intel Xeon).", "r²SCAN+rVV10 single point on a slab in our DFT code, with a search for lower electronic states, 2 runs (132 to 140 atoms): 311 to 334 s each on 16 vCPUs (AMD EPYC, Intel Xeon).", "optB88-vdW single point on a slab in our DFT code, with a search for lower electronic states, 2 runs (132 to 140 atoms): 72 to 103 s each on 16 vCPUs (AMD EPYC, Intel Xeon).", "RPBE single point on a slab in our DFT code, with a search for lower electronic states, 2 runs (132 to 140 atoms): 54 to 138 s each on 16 vCPUs (AMD EPYC, Intel Xeon).", "rev-vdW-DF2 force constants of an adsorbate by finite differences in our DFT code, 2 runs (140 atoms): 478 to 559 s each on 16 vCPUs (Intel Xeon)."]}